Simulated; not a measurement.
{"formula": "SiO2", "space_group": "P2/c", "property": "Bader charges", "method": {"name": "r²SCAN, with Bader's analysis of the density", "program": "our DFT code", "known_error": "In our tests on over 100 crystals, our DFT code's and VASP's mean charges of an element differed by 0.01 e in the median, and by about 0.3 e at most, in perchlorates, where our DFT code's match a calculation with all the electrons."}, "notes": ["A Bader charge is not an oxidation state: in a salt it's usually smaller, and in an alloy it also counts how the atoms share the space.", "Our own script averages the atoms' charges, and gives any maximum of the density on a bond between two like atoms of a non-metal or metalloid to those atoms.", "The remaining notes are on the crystal's structure and ground state.", "The gap in r²SCAN is typically 20 to 30% too narrow, by our tests."], "caution": "The crystal's structure or ground state is in some doubt; see the notes after the results.", "structure": {"cell": {"a": 7.399, "b": 8.769, "c": 17.289, "beta": 114.19}, "sites": [["Si", "2e", 0, 0.4953, 0.25], ["Si", "4g", 0.0656, 0.1747, 0.0089], ["Si", "4g", 0.2715, 0.3449, 0.92], ["Si", "4g", 0.2898, 0.3501, 0.1793], ["Si", "4g", 0.31, 0.3973, 0.5561], ["O", "2a", 0, 0, 0], ["O", "2f", 0.5, 0.2911, 0.25], ["O", "4g", 0.1281, 0.3908, 0.8251], ["O", "4g", 0.1286, 0.2807, 0.5291], ["O", "4g", 0.1397, 0.385, 0.2234], ["O", "4g", 0.1926, 0.1981, 0.9528], ["O", "4g", 0.1968, 0.2205, 0.107], ["O", "4g", 0.2762, 0.4886, 0.9788], ["O", "4g", 0.3259, 0.4934, 0.6381], ["O", "4g", 0.4875, 0.3049, 0.9235]], "relaxed_in": "r²SCAN", "starting_structure": "a calculated one from the Materials Project"}, "values": {"mean_charges_e": {"Si": 3.37, "O": -1.69}, "mean_basin_volumes_Å3": {"Si": 2.7, "O": 18.3}}, "ground_state": {"method": "r²SCAN", "program": "our DFT code", "energy_above_hull_meV_per_atom": 28, "magnetic_order": "none"}, "notes_on_the_results": {"notes": ["The basins leave out 31% of the cell, where the density is under 0.001 electrons per bohr³.", "The remaining notes are on the crystal's structure and ground state.", "The crystal lies 28 meV per atom above another structure of this formula, a measured one (COD 9005017) in space group P3_221."]}, "run_times": {"this_property": ["Our DFT code, r²SCAN single point with Bader charges (54 atoms, 48 k-points): 38 s on 16 vCPUs (AMD EPYC)."]}}